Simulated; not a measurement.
{"formula": "FeSn4", "space_group": "P4/mmm", "property": "plasma frequency and Fermi velocity", "method": {"name": "r²SCAN", "program": "The DFT code and BoltzTraP2 26.3.1", "known_error": "In our tests on 28 metals, its plasma frequencies missed the measured ones by 13% in the median and were mostly too high, most of all in the magnets Fe and FeSn, at 1.7 and 2.6 times the measured."}, "notes": ["BoltzTraP2 interpolated the bands from 3600 irreducible k-points. The sums over the Fermi surface are at 300 K, without spin–orbit coupling. The plasma frequency is Drude's, unscreened. All electrons are taken to have one mean free path λ, which isn't calculated. Correlations that make electrons heavier are left out.", "These are the figures of the magnetic order that is given, and can change much with that order.", "The remaining notes are on the crystal's structure and ground state.", "r²SCAN puts the magnetic metals Cr, Fe and Co too low in energy beside many of their compounds, so one that has been made can seem unstable, most of all where that element is among its competing phases. r²SCAN puts grey tin, the reference for Sn, about 0.1 eV per atom too far below white tin, the metal (against the real difference in Mehl et al., arXiv:2010.07168). So a metal's formation energy can be about 0.1 eV too high for each Sn atom, as our fit to measured intermetallics also finds, with a wide scatter. That changes its energy above the hull only where elemental Sn is a competing phase.", "r²SCAN can give a metal moments that are too large, or that the real one lacks, and can choose the wrong order."], "caution": "The crystal's structure or ground state is in some doubt; see the notes after the results.", "structure": {"cell": {"a": 6.23, "c": 3.113}, "sites": [["Fe", "1a", 0, 0, 0], ["Sn", "4k", 0.261, 0.261, 0.5]], "relaxed_in": "r²SCAN", "starting_structure": "a calculated one from the Alexandria database"}, "values": {"plasma_frequency_eV": 4.33, "rms_fermi_velocity_1e5_m_per_s": 6.84, "resistivity_times_mean_free_path_1e-16_ohm_m2": 19.1, "lowest_plasma_frequency_eV": 4.25, "highest_plasma_frequency_eV": 4.36, "resistivity_times_mean_free_path_along_best_axis_1e-16_ohm_m2": 18.2, "resistivity_times_mean_free_path_along_worst_axis_1e-16_ohm_m2": 21.0}, "ground_state": {"method": "r²SCAN", "program": "dft", "energy_above_hull_meV_per_atom": 136, "magnetic_order": "antiferromagnetic"}, "notes_on_the_results": {"notes": ["The plasma frequency is 4.36 eV in the ab plane and 4.25 along c, with a root mean square of 4.33. On their own k-mesh, these sums have 0.37 states per eV and atom at the Fermi level.", "The resistivity times λ is 18.2 × 10⁻¹⁶ Ω m² in the ab plane and 21.0 along c, with a harmonic mean of 19.1.", "The remaining notes are on the crystal's structure and ground state.", "The crystal's relaxation moved far from the starting structure.", "The crystal's relaxation began in space group P4/mcc with 10 atoms in the primitive cell, and ended within 0.03 Å of the higher symmetry of space group P4/mmm."]}, "run_times": {"this_property": ["r²SCAN single point with band energies, 16 runs (10 atoms, 360 k-points, spin-polarised): from 33 s (bands at 45 k-points) to 2.2 min (bands at 720 k-points) on 16 vCPUs (AMD EPYC), summing to 21 min.", "BoltzTraP2, band interpolation and Boltzmann transport, 5 runs (10 atoms, 18 bands): from 9 s (45 irreducible k-points) to 33 s (1,386 irreducible k-points) on 4 vCPUs (AMD EPYC), summing to 86 s.", "BoltzTraP2, band interpolation and Boltzmann transport (10 atoms, 18 bands, 3,600 irreducible k-points): 83 s on 32 vCPUs (Intel Xeon).", "Together these used 6.3 vCPU-hours."]}}